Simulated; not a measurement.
{"material": "amorphous SiO₂/largely crystalline HfO₂ with an oxide layer of Y", "family": "dipole layers between amorphous silica and largely crystalline hafnia", "design": {"dopant": "Y", "codopant": null, "share": 50}, "added_cations_1e14_per_cm2": {"Y": 7.26}, "method": "Learned potentials made this structure. NEP89 quenched the two films, and PET-MAD relaxed them, and then, with every mass set to 25 u, melted the middle of the stack at 5000 K, held it at 3200 K for 4.5 ps, cooled it to 1400 K in 9 ps and then to 100 K, and relaxed it. r²SCAN at 500 eV (PAW, Γ point, dipole correction) then relaxed it for up to 12 steps, towards 0.12 eV/Å. Atoms tagged 0 stayed where the potentials put them, and those tagged 2 moved as one body. The undoped stacks' and crystalline oxides' values were calculated beforehand in the DFT code, with the same PAW files. A threshold shift is the vacuum step of a blank, which is the same stack with a layer of HfO₂, less this stack's.", "check_against_measurements": "This method missed its check: for six elements, differences between mean shifts were 0.32 V off, where 0.25 was allowed and predicting no change gives 0.44. That supports a large change's direction, and not its size. The other quantities are unchecked. Measured with Y alone, in other stacks: −0.14 V for 0.1 nm of its oxide, and −0.22 V for 0.7 nm (Zheng et al., IEEE Transactions on Electron Devices, 2022).", "limits": "There is no silicon channel, gate metal or fixed charge, and the layer was put at the interface by hand. The potentials have no explicit long-range electrostatics. PET-MAD's energies favour large dipoles more than r²SCAN's do, so it probably exaggerates differences between layers. The slab's free faces can set its gap. The melt's height is fixed by an assumed volume for each oxide, which the added thickness mostly repeats.", "note": "This is one small glass. Its step scatters from glass to glass by 0.6 to 1.2 V, depending on the layer, so only the mean of many is a prediction. A state's shares are as the DFT code divides it among the atoms, and another division would give other shares.", "zero_of_the_shifts": "The blank only adds HfO₂ to HfO₂, which should shift nothing, yet its vacuum step lies 0.26 ± 0.05 V from that of the stack with no layer, for an unknown cause. So the zero of these shifts is unsure by about that much, and those from the blank were mostly more negative than the measured ones.", "threshold_shift_of_all_cells_V": {"mean": -0.468, "standard_error": 0.07, "cells": 128, "mean_from_the_stack_with_no_layer": -0.203}, "r2SCAN": {"vacuum_step_hafnia_less_silica_eV": -1.114, "slab_gap_eV": 4.0, "highest_filled_state_shares": {"O": 0.94, "Si": 0.03, "Hf": 0.0, "Y": 0.02}, "lowest_empty_state_shares": {"O": 0.39, "Si": 0.0, "Hf": 0.6, "Y": 0.01}, "threshold_shift_V": 0.34, "largest_force_left_eV_per_angstrom": 1.174, "dopants": {"Y": {"effective_coordination_number": 5.11, "oxygen_bond_angstrom": 2.263, "share_of_its_oxygens_on_Si": 0.45, "share_of_its_oxygens_on_Hf": 0.64}}, "Si_O_Si_bridges": 41, "oxygens_on_one_Si": 14, "O_O_bonds": 0}, "structure_from_the_learned_potentials": {"cell_angstrom": [10.5, 10.5, 29.0], "elements": "O O O O O O Si O O O O Si O Si O O O O O O Si Si O O O Si O O Si Si O O Si O O O Si Si O O O Si O Si O Si O O O O O Si Si Si O O Si Si O Si O Si O Si O O O Si O O O Si O O O Hf O O O Hf Hf Hf O O O Hf Hf O O O O O O O O O O O Hf O O Hf O Hf O Hf O O Hf Hf O O Hf O O Hf Hf Hf O O O O O Hf Hf Hf O O O O O O Hf O O O Hf Hf O O Hf Hf O O O O Y O O Y Y O Y Y O Y O O O Y Y O O O", "tags": "10001101011011010100010001101011110100110100101110011000110110110010001012112222121121221212222111111221211221212112211222212111121221121112221211111111111111111111", "positions_angstrom": [[0.65, 4.707, 14.078], [0.661, 9.747, 8.132], [6.392, 0.08, 5.868], [7.056, 6.276, 7.757], [9.469, 2.034, 11.653], [6.657, 4.574, 9.789], [3.548, 4.322, 8.379], [3.172, 10.135, 12.264], [1.014, 5.761, 5.51], [1.139, 9.433, 10.61], [4.775, 8.181, 13.032], [2.032, 4.522, 5.808], [5.87, 0.154, 13.039], [7.218, 9.304, 9.841], [0.21, 8.219, 6.014], [8.627, 2.244, 9.404], [8.786, 9.761, 6.857], [3.391, 5.403, 9.579], [6.623, 9.384, 8.282], [3.448, 2.837, 9.027], [7.683, 5.137, 8.688], [6.046, 9.122, 12.604], [4.848, 4.446, 7.41], [6.923, 8.059, 5.932], [3.56, 4.6, 5.157], [10.452, 5.473, 9.282], [5.399, 4.77, 12.142], [0.083, 6.417, 7.921], [1.477, 10.41, 9.414], [8.781, 2.547, 7.882], [8.562, 8.462, 9.859], [3.111, 7.592, 11.085], [3.308, 8.56, 12.407], [7.283, 8.452, 13.424], [0.452, 0.403, 5.754], [1.255, 2.97, 12.036], [10.4, 6.648, 6.311], [6.131, 1.59, 6.435], [0.274, 3.922, 9.749], [9.608, 7.441, 13.143], [1.228, 3.154, 5.36], [1.812, 4.109, 13.105], [7.602, 1.926, 6.994], [0.953, 1.858, 6.321], [0.96, 6.332, 10.288], [5.069, 4.354, 5.803], [8.909, 5.738, 9.661], [6.151, 8.817, 10.97], [6.87, 2.603, 11.428], [2.431, 1.623, 6.93], [10.278, 2.245, 7.375], [0.338, 2.594, 10.762], [8.055, 1.732, 10.804], [3.51, 1.493, 8.122], [5.62, 2.829, 5.483], [5.017, 1.381, 7.588], [8.796, 8.585, 13.995], [6.724, 4.269, 11.429], [8.871, 6.285, 5.824], [2.576, 6.117, 10.784], [0.904, 1.401, 9.849], [7.275, 6.494, 6.166], [8.044, 4.789, 12.207], [2.613, 7.496, 15.04], [2.263, 4.556, 7.42], [8.531, 4.134, 7.75], [7.629, 0.247, 10.513], [10.399, 9.663, 6.687], [6.222, 5.468, 5.411], [3.064, 0.186, 8.932], [2.276, 7.985, 13.538], [7.186, 9.444, 6.747], [9.205, 2.101, 17.791], [4.015, 10.074, 23.831], [8.09, 5.501, 17.648], [9.34, 6.108, 19.311], [9.251, 2.428, 21.83], [7.511, 7.634, 23.786], [7.517, 10.077, 23.834], [5.762, 3.675, 23.414], [5.661, 2.004, 19.608], [7.514, 1.017, 22.308], [6.846, 5.958, 15.117], [4.489, 3.644, 19.42], [4.013, 2.381, 23.781], [0.657, 1.467, 17.077], [4.017, 6.262, 22.308], [9.264, 10.398, 22.02], [0.554, 1.696, 15.214], [4.012, 4.825, 23.839], [0.522, 1.206, 19.989], [2.257, 2.421, 21.828], [0.517, 4.821, 23.843], [9.259, 7.675, 21.828], [5.766, 10.398, 22.016], [5.58, 6.381, 17.866], [2.502, 5.698, 18.265], [10.459, 6.256, 17.625], [2.208, 10.407, 19.548], [7.483, 6.081, 20.201], [9.944, 4.177, 19.519], [5.767, 8.926, 23.406], [5.76, 2.425, 21.825], [5.876, 1.715, 15.801], [7.512, 4.826, 23.843], [7.057, 7.094, 16.751], [8.81, 8.021, 15.565], [0.507, 2.379, 23.784], [9.261, 3.676, 23.418], [5.742, 5.329, 19.458], [5.766, 5.146, 22.024], [3.875, 1.015, 20.17], [7.514, 6.265, 22.313], [4.063, 6.215, 20.252], [7.715, 1.034, 15.844], [2.268, 8.923, 23.406], [0.518, 6.259, 22.311], [9.142, 2.43, 19.78], [3.044, 3.4, 13.871], [2.273, 7.67, 21.821], [7.507, 2.383, 23.786], [4.021, 7.632, 23.779], [9.266, 5.149, 22.031], [2.426, 7.23, 19.489], [4.014, 1.012, 22.306], [4.318, 9.749, 17.142], [0.702, 6.33, 20.23], [6.057, 3.44, 16.749], [10.022, 10.224, 17.172], [0.523, 7.63, 23.778], [5.583, 2.701, 14.167], [2.266, 5.143, 22.021], [9.265, 8.928, 23.411], [3.512, 8.467, 15.953], [7.2, 3.427, 19.253], [0.515, 10.07, 23.837], [7.97, 3.651, 17.045], [10.374, 8.24, 17.142], [5.679, 0.887, 17.913], [2.262, 10.395, 22.017], [0.513, 1.011, 22.311], [2.263, 3.675, 23.414], [1.074, 8.718, 18.88], [5.767, 7.674, 21.821], [8.574, 8.053, 18.193], [6.214, 8.995, 16.946], [9.212, 1.604, 14.201], [4.248, 0.584, 15.548], [2.395, 0.503, 17.702], [10.161, 8.073, 11.104], [8.848, 5.479, 13.981], [1.165, 7.43, 15.785], [3.999, 1.263, 13.358], [2.229, 3.936, 19.575], [2.457, 5.269, 12.136], [4.964, 4.817, 14.211], [8.764, 3.646, 15.25], [1.466, 3.25, 17.658], [3.194, 5.974, 15.14], [1.446, 5.125, 16.37], [7.864, 10.313, 17.782], [3.596, 8.95, 18.99], [9.397, 10.03, 13.727], [7.56, 1.002, 20.041]]}, "structure_after_r2SCAN": {"cell_angstrom": [10.5, 10.5, 29.0], "elements": "O O O O O O Si O O O O Si O Si O O O O O O Si Si O O O Si O O Si Si O O Si O O O Si Si O O O Si O Si O Si O O O O O Si Si Si O O Si Si O Si O Si O Si O O O Si O O O Si O O O Hf O O O Hf Hf Hf O O O Hf Hf O O O O O O O O O O O Hf O O Hf O Hf O Hf O O Hf Hf O O Hf O O Hf Hf Hf O O O O O Hf Hf Hf O O O O O O Hf O O O Hf Hf O O Hf Hf O O O O Y O O Y Y O Y Y O Y O O O Y Y O O O", "tags": "10001101011011010100010001101011110100110100101110011000110110110010001012112222121121221212222111111221211221212112211222212111121221121112221211111111111111111111", "positions_angstrom": [[0.68, 4.675, 13.814], [0.661, 9.747, 8.132], [6.392, 0.08, 5.868], [7.056, 6.276, 7.757], [9.506, 1.967, 11.621], [6.618, 4.512, 9.713], [3.548, 4.322, 8.379], [3.264, 10.084, 12.13], [1.014, 5.761, 5.51], [1.204, 9.467, 10.618], [4.771, 8.098, 12.957], [2.032, 4.522, 5.808], [5.883, 0.008, 13.31], [7.257, 9.252, 9.828], [0.21, 8.219, 6.014], [8.704, 2.272, 9.416], [8.786, 9.761, 6.857], [3.406, 5.449, 9.503], [6.623, 9.384, 8.282], [3.448, 2.837, 9.027], [7.683, 5.137, 8.688], [6.052, 9.048, 12.634], [4.848, 4.446, 7.41], [6.923, 8.059, 5.932], [3.56, 4.6, 5.157], [10.439, 5.523, 9.303], [5.551, 4.713, 12.166], [0.083, 6.417, 7.921], [1.488, 10.411, 9.386], [8.781, 2.547, 7.882], [8.516, 8.27, 9.853], [3.185, 7.575, 10.934], [3.348, 8.511, 12.261], [7.293, 8.341, 13.39], [0.452, 0.403, 5.754], [1.319, 2.823, 11.961], [10.4, 6.648, 6.311], [6.131, 1.59, 6.435], [0.307, 3.971, 9.781], [9.5, 7.015, 13.045], [1.228, 3.154, 5.36], [1.864, 4.058, 12.927], [7.602, 1.926, 6.994], [0.953, 1.858, 6.321], [0.93, 6.4, 10.312], [5.069, 4.354, 5.803], [8.889, 5.713, 9.661], [6.142, 8.943, 10.988], [6.759, 2.408, 11.254], [2.431, 1.623, 6.93], [10.278, 2.245, 7.375], [0.344, 2.579, 10.672], [8.083, 1.67, 10.755], [3.51, 1.493, 8.122], [5.62, 2.829, 5.483], [5.017, 1.381, 7.588], [8.843, 8.288, 13.825], [6.734, 4.084, 11.31], [8.871, 6.285, 5.824], [2.562, 6.131, 10.685], [0.896, 1.404, 9.754], [7.275, 6.494, 6.166], [8.206, 4.396, 11.921], [2.713, 7.262, 14.748], [2.263, 4.556, 7.42], [8.531, 4.134, 7.75], [7.885, 0.137, 10.47], [10.399, 9.663, 6.687], [6.222, 5.468, 5.411], [3.064, 0.186, 8.932], [2.257, 7.899, 13.322], [7.186, 9.444, 6.747], [9.52, 1.415, 17.341], [4.329, 9.309, 23.417], [8.256, 4.86, 17.346], [9.634, 5.405, 18.945], [9.565, 1.662, 21.416], [7.825, 6.869, 23.372], [7.831, 9.312, 23.42], [6.076, 2.91, 23.0], [5.986, 1.278, 19.183], [7.828, 0.252, 21.895], [7.128, 5.609, 14.852], [4.8, 2.924, 18.932], [4.327, 1.616, 23.367], [1.075, 0.922, 16.688], [4.331, 5.496, 21.894], [9.578, 9.632, 21.606], [1.203, 1.088, 14.765], [4.326, 4.059, 23.425], [0.769, 0.485, 19.629], [2.571, 1.656, 21.415], [0.832, 4.056, 23.43], [9.573, 6.91, 21.414], [6.08, 9.633, 21.603], [5.78, 5.751, 17.519], [2.819, 5.223, 17.752], [10.646, 5.63, 17.222], [2.457, 9.764, 19.256], [7.766, 5.372, 19.819], [10.059, 3.469, 19.054], [6.081, 8.161, 22.992], [6.074, 1.66, 21.412], [6.124, 1.092, 15.034], [7.826, 4.061, 23.429], [7.295, 6.582, 16.57], [8.906, 8.02, 15.451], [0.822, 1.614, 23.37], [9.575, 2.911, 23.004], [6.093, 4.58, 19.012], [6.08, 4.38, 21.61], [4.244, 0.253, 19.758], [7.828, 5.499, 21.9], [4.292, 5.371, 19.828], [8.073, 0.478, 15.196], [2.582, 8.158, 22.993], [0.832, 5.493, 21.897], [9.44, 1.658, 19.359], [2.909, 3.356, 13.932], [2.587, 6.905, 21.408], [7.821, 1.618, 23.373], [4.335, 6.867, 23.365], [9.58, 4.384, 21.618], [2.785, 6.616, 19.111], [4.328, 0.247, 21.892], [4.572, 9.34, 16.889], [1.076, 5.51, 19.794], [6.48, 2.856, 16.051], [10.483, 9.689, 16.803], [0.837, 6.864, 23.364], [5.281, 2.376, 13.835], [2.58, 4.378, 21.607], [9.579, 8.163, 22.998], [3.573, 8.237, 15.68], [7.436, 2.729, 18.772], [0.83, 9.305, 23.423], [8.28, 3.017, 16.676], [10.635, 7.699, 16.957], [6.126, 0.362, 17.395], [2.576, 9.63, 21.604], [0.827, 0.246, 21.897], [2.578, 2.91, 23.0], [1.327, 8.073, 18.641], [6.081, 6.909, 21.408], [8.822, 7.442, 17.9], [6.37, 8.415, 16.614], [9.742, 1.13, 13.819], [4.325, 0.309, 15.462], [2.683, -0.005, 17.476], [10.119, 8.258, 11.236], [8.961, 5.01, 13.722], [1.294, 7.008, 15.493], [3.449, 1.129, 13.601], [2.639, 3.478, 19.127], [2.535, 5.162, 11.957], [5.146, 4.499, 14.22], [9.199, 3.063, 14.908], [1.733, 2.747, 17.251], [3.395, 5.797, 14.768], [1.702, 4.662, 15.931], [8.185, 9.745, 17.035], [3.857, 8.323, 18.632], [9.641, 9.54, 13.148], [7.856, 0.346, 19.67]]}, "run_times": ["melt and quench of 2 cells with the learned potential PET-MAD, 64 runs (164 atoms): 2,638 to 8,267 s each on 4 vCPUs (AMD EPYC, Intel Xeon).", "r²SCAN relaxation, 128 runs (164 atoms): 107 to 719 s each on 16 vCPUs (AMD EPYC, Intel Xeon).", "HSE06 single point, 4 runs (164 atoms): 399 to 619 s each on 16 vCPUs (AMD EPYC, Intel Xeon)."]}